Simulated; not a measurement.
{"step": "CCHCHC* → CHCHC* + C*", "face": "Mo(321)", "about": "Part of a network of reactions for the thermal atomic layer deposition of Mo on itself. The slab was cut from the crystal at rev-vdW-DF2's lattice (a = 3.149 Å), and is 8.2 Å thick, with its lowest 45% of atoms held. It has narrow (110) terraces, between close-packed steps. In rev-vdW-DF2's tests of this slab with Cl, CO and an adatom, a finer k-mesh than the energies' moved an energy of adsorption by up to 0.02 eV (0.9%), a wider cell (where the site was the same) by 0.010 eV (0.5%), and more held layers by 0.007 eV (0.4%), where the percentages are of those energies' mean size.", "method": "Plane-wave PAW DFT in our DFT code. rev-vdW-DF2 made the structures and vibrations, from starts that learned potentials proposed, and r²SCAN+rVV10, optB88-vdW and RPBE are single points on those structures. optB88-vdW is close kin to rev-vdW-DF2, so their agreement shows little, and RPBE has no dispersion, so it binds large fragments too weakly. A star marks what is adsorbed. Each fragment is alone in its cell on a clean face, where a film that grows is crowded and rough. Energies are electronic, with no zero-point energy unless they say so. The slab is Mo66, with its lowest 30 atoms held, in a cell of 1.11 nm² by 25 Å, with a dipole correction. Its k-mesh is 2×2 shifted for structures and 3×3 for energies, which are extrapolated from a Gaussian smearing of 0.2 eV. Each energy had a search for lower electronic states. rev-vdW-DF2's also tested for a magnet, and the other methods have spin only where it found one. Wavenumbers are with the slab held still, so by the reduced mass the stretch of a bond to one of its atoms is too low, by up to about half where that atom is much the lighter. Reactants and products are each at their lowest found, and apart, from runs that aren't among those timed here. Atoms count as bonded within 1.22 times the sum of their covalent radii plus 0.1 Å, and hollows of different stacking aren't told apart.", "search": "The learned potential PET-MAD began 18 scans and 40 guesses with the bonds half made, and refined the lowest, which it also tried at 24 other places. Another learned potential climbed from 32 copies of the lowest tops. DFT tried 3 of the lowest paths, and a lower one may exist. Moves between sites and conformers are taken to be faster than the step. One calculator jumped between all these structures, which is the likely cause of any warning on its trajectory's energy.", "known_errors": ["Against 15 barriers of small molecules on Ru, Rh, Ir and NiAl, derived from measurements (three are those of functionals that match molecular beams, one of them RPBE), the mean absolute error was 0.41 eV (46% of the mean size) in rev-vdW-DF2, 0.50 (55%) in r²SCAN+rVV10, 0.35 (39%) in optB88-vdW and 0.16 (18%) in RPBE. On average rev-vdW-DF2 put the 7 from the gas 0.56 eV (77%) too low, the 5 splittings on the surface 0.29 eV (31%) too low and the 3 recombinations 0.28 eV (22%) too high. In rev-vdW-DF2, 29 differences between them of over 0.2 eV (0.87 on average) were 58% off, and 86% had the right sign. So rev-vdW-DF2 missed our pass mark (0.2 eV and 25%, with differences under 50% off and 85% right in sign). RPBE met it. Trends between faces are barely tested. No measured case had a halogen, a precursor or a large ligand, or was on Mo or a silicide.", "A random 162 steps were searched again on PET-MAD alone, about three times as hard and from another seed. In rev-vdW-DF2 its top was over 0.1 eV lower (about 14% of a typical barrier) in 24, and that much higher in 11. Only 10 of the lower ones were converged saddles that lead to the products, and those were at most 0.5 eV lower.", "As a test of the program alone, VASP made r²SCAN+rVV10 single points on the same structures for 1099 steps of smaller fragments without spin. Its barriers differed from our DFT code's by a mean 0.004 eV (0.6% of their mean size), and by at most 0.03."], "outcome": "The top is a saddle that was converged on DFT's forces, with a negative curvature along its mode. DFT relaxations from its two sides gave the structures before and after it. Those could stop at 0.05 eV/Å, so either may be a shelf and no true minimum.", "top_above_the_reactants_eV": {"rev-vdW-DF2": 0.83, "r²SCAN+rVV10": 0.83, "optB88-vdW": 0.83, "RPBE": 0.78, "range": "0.05 eV, 6% of their mean size (0.00 eV without RPBE)"}, "reaction_energy_eV": {"rev-vdW-DF2": 0.0, "r²SCAN+rVV10": -0.13, "optB88-vdW": -0.07, "RPBE": -0.14, "range": "0.14 eV, of values near zero (0.13 eV without RPBE)", "signs": "too near zero to tell"}, "rates": {"about": "By transition-state theory, at kT/h over the highest in free energy of the top and the two sides, with no tunnelling, diffusion or count of equivalent paths. Where two fragments meet, a constant is per site, and is to be multiplied by both coverages. The adsorbate's atoms vibrate harmonically on a rigid slab, with imaginary modes and those under 50 cm⁻¹ raised to that, which understates the entropy of what is loosely bound.", "°C": [200, 300, 400], "forward": {"rev-vdW-DF2_zero_point_change_to_the_top_eV": -0.05, "rev-vdW-DF2_prefactor_over_the_top_at_300_°C_per_s": "5.7e+12", "log10_rate_constant_per_s": {"rev-vdW-DF2": [4.5, 6.0, 7.0], "r²SCAN+rVV10": [4.4, 5.9, 6.9], "optB88-vdW": [4.4, 5.9, 7.0], "RPBE": [4.9, 6.3, 7.3], "range": [0.5, 0.4, 0.4], "range_without_RPBE": [0.1, 0.1, 0.1]}}, "backward": {"rev-vdW-DF2_zero_point_change_to_the_top_eV": -0.01, "rev-vdW-DF2_prefactor_over_the_top_at_300_°C_per_s": "4.2e+12", "log10_rate_constant_per_s": {"rev-vdW-DF2": [3.9, 5.5, 6.5], "r²SCAN+rVV10": [2.5, 4.3, 5.5], "optB88-vdW": [3.1, 4.8, 6.0], "RPBE": [2.9, 4.6, 5.8], "range": [1.4, 1.2, 1.0], "range_without_RPBE": [1.4, 1.2, 1.0]}}}, "in_rev-vdW-DF2": {"apart": {"CCHCHC*": "C to 4 Mo (×2); C to 1 Mo (×2)", "C*": "C to 4 Mo", "CHCHC*": "C to 4 Mo; C to 1 Mo; C to 2 Mo"}, "along_the_path": {"before": {"eV_against_the_top_on_the_structures_mesh": -0.85, "parting_C1–C2_Å": 1.45, "bonded": "C to 4 Mo (×2); C to 1 Mo (×2)"}, "top": {"eV_against_the_top_on_the_structures_mesh": 0.0, "parting_C1–C2_Å": 2.08, "bonded": "C to 4 Mo (×2); C to 2 Mo; C to 1 Mo"}, "after": {"eV_against_the_top_on_the_structures_mesh": -0.27, "parting_C1–C2_Å": 2.64, "bonded": "C to 4 Mo (×2); C to 2 Mo; C to 1 Mo"}}, "at_the_top": {"bonds_to_the_slab_Å": {"C1–Mo(s)": [2.08, 2.1, 2.14, 2.17], "C2–Mo(s)": [2.18, 2.35], "C4–Mo(s)": [2.26], "C6–Mo(s)": [2.13, 2.19, 2.22, 2.22]}, "own_bonds_Å": {"C2–H3": 1.1, "C2–C4": 1.43, "C4–H5": 1.09, "C4–C6": 1.46}, "bader_charge_e": -2.36, "bader_charges_e": {"C1": -1.01, "C2": -0.39, "H3": 0.04, "C4": -0.14, "H5": 0.05, "C6": -0.9}, "work_function_eV": {"clean": 4.45, "with_it": 4.3}, "d_band_centre_of_the_bonded_atoms_when_clean_eV": -0.2, "largest_move_of_a_slab_atom_Å": 0.3, "wavenumbers_cm-1": "306i 266 315 391 400 423 441 494 538 605 719 833 986 1102 1159 1256 2950 3031", "structure_Å": "C1 0.00 0.00 0.04; C2 -1.48 -0.04 1.51; H3 -1.25 -0.42 2.52; C4 -1.97 1.30 1.44; H5 -2.20 1.87 2.35; C6 -2.07 1.90 0.12; Mo(s) 0.78 -1.24 -1.51; Mo(s) -1.28 0.72 -1.55; Mo(s) 1.54 1.21 -0.65; Mo(s) -1.28 -1.67 0.08; Mo(s) -3.37 0.10 0.14; Mo(s) -3.35 2.62 -1.42; Mo(s) -0.43 3.16 -0.67"}}, "run_times": ["a search for a fragment's poses with the learned potential PET-MAD (72 atoms): 299 s on 16 vCPUs (AMD EPYC).", "a search for a step's saddles with the learned potential PET-MAD (72 atoms): 265 s on 16 vCPUs (AMD EPYC).", "rev-vdW-DF2 search for a saddle and its ends in our DFT code, with the learned potential PET-MAD choosing the steps, 2 runs (72 atoms): 532 to 819 s each on 16 vCPUs (AMD EPYC, Intel Xeon).", "rev-vdW-DF2 relaxation of a slab in our DFT code (66 atoms): 29 s on 16 vCPUs (AMD EPYC).", "rev-vdW-DF2 single point on a slab in our DFT code, with a search for lower electronic states, 3 runs (66 to 72 atoms): 16 to 418 s each on 16 vCPUs (AMD EPYC).", "r²SCAN+rVV10 single point on a slab in our DFT code, with a search for lower electronic states, 2 runs (66 to 72 atoms): 117 to 155 s each on 16 vCPUs (AMD EPYC).", "optB88-vdW single point on a slab in our DFT code, with a search for lower electronic states, 2 runs (66 to 72 atoms): 36 to 130 s each on 16 vCPUs (AMD EPYC, Intel Xeon).", "RPBE single point on a slab in our DFT code, with a search for lower electronic states, 2 runs (66 to 72 atoms): 34 to 42 s each on 16 vCPUs (AMD EPYC).", "searches for saddles and their ends with a learned potential, and not DFT (72 atoms): 38 s on one shared H100.", "rev-vdW-DF2 force constants of an adsorbate by finite differences in our DFT code (72 atoms): 2,233 s on 16 vCPUs (Intel Xeon)."]}